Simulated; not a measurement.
{"step": "acac* → CH3C(O)CC(CH3)O* + H*", "abbreviations": {"acac": "acetylacetonate, C5H7O2"}, "face": "Ir(211)", "about": "Part of a network of reactions for the thermal atomic layer deposition of Ir on itself. The slab was cut from the crystal at rev-vdW-DF2's lattice (a = 3.859 Å), and is 8.5 Å thick, with its lowest 50% of atoms held. It has (111) terraces three atoms wide, between (100) steps. In rev-vdW-DF2's tests of this slab with Cl, CO and an adatom, a finer k-mesh than the energies' moved an energy of adsorption by up to 0.008 eV (0.4%), a wider cell (where the site was the same) by 0.009 eV (0.5%), and more held layers by 0.02 eV (1.2%), where the percentages are of those energies' mean size.", "method": "Plane-wave PAW DFT in our DFT code. rev-vdW-DF2 made the structures and vibrations, from starts that learned potentials proposed, and r²SCAN+rVV10, optB88-vdW and RPBE are single points on those structures. optB88-vdW is close kin to rev-vdW-DF2, so their agreement shows little, and RPBE has no dispersion, so it binds large fragments too weakly. A star marks what is adsorbed. Each fragment is alone in its cell on a clean face, where a film that grows is crowded and rough. Energies are electronic, with no zero-point energy unless they say so. The slab is Ir72, with its lowest 36 atoms held, in a cell of 1.09 nm² by 27.5 Å, with a dipole correction. Its k-mesh is 2×2 shifted for structures and 3×3 shifted for energies, which are extrapolated from a Gaussian smearing of 0.2 eV. Each energy had a search for lower electronic states. rev-vdW-DF2's also tested for a magnet, and the other methods have spin only where it found one. Wavenumbers are with the slab held still, so by the reduced mass the stretch of a bond to one of its atoms is too low, by up to about half where that atom is much the lighter. Reactants and products are each at their lowest found, and apart, from runs that aren't among those timed here. Atoms count as bonded within 1.22 times the sum of their covalent radii plus 0.1 Å, and hollows of different stacking aren't told apart.", "search": "The learned potential PET-MAD began 18 scans and 40 guesses with the bonds half made, and refined the lowest, which it also tried at 24 other places. Another learned potential climbed from 32 copies of the lowest tops. DFT tried 4 of the lowest paths, and a lower one may exist. Moves between sites and conformers are taken to be faster than the step. One calculator jumped between all these structures, which is the likely cause of any warning on its trajectory's energy.", "known_errors": ["Against 15 barriers of small molecules on Ru, Rh, Ir and NiAl, derived from measurements (three are those of functionals that match molecular beams, one of them RPBE), the mean absolute error was 0.41 eV (46% of the mean size) in rev-vdW-DF2, 0.50 (55%) in r²SCAN+rVV10, 0.35 (39%) in optB88-vdW and 0.16 (18%) in RPBE. On average rev-vdW-DF2 put the 7 from the gas 0.56 eV (77%) too low, the 5 splittings on the surface 0.29 eV (31%) too low and the 3 recombinations 0.28 eV (22%) too high. In rev-vdW-DF2, 29 differences between them of over 0.2 eV (0.87 on average) were 58% off, and 86% had the right sign. So rev-vdW-DF2 missed our pass mark (0.2 eV and 25%, with differences under 50% off and 85% right in sign). RPBE met it. Trends between faces are barely tested. No measured case had a halogen, a precursor or a large ligand, or was on Mo or a silicide.", "A random 162 steps were searched again on PET-MAD alone, about three times as hard and from another seed. In rev-vdW-DF2 its top was over 0.1 eV lower (about 14% of a typical barrier) in 24, and that much higher in 11. Only 10 of the lower ones were converged saddles that lead to the products, and those were at most 0.5 eV lower.", "As a test of the program alone, VASP made r²SCAN+rVV10 single points on the same structures for 1099 steps of smaller fragments without spin. Its barriers differed from our DFT code's by a mean 0.004 eV (0.6% of their mean size), and by at most 0.03."], "outcome": "The top is a saddle that was converged on DFT's forces, with a negative curvature along its mode. DFT relaxations from its two sides gave the structures before and after it. Those could stop at 0.05 eV/Å, so either may be a shelf and no true minimum.", "top_above_the_reactants_eV": {"rev-vdW-DF2": 0.55, "r²SCAN+rVV10": 0.57, "optB88-vdW": 0.57, "RPBE": 0.51, "range": "0.06 eV, 11% of their mean size (0.02 eV without RPBE)"}, "reaction_energy_eV": {"rev-vdW-DF2": -0.38, "r²SCAN+rVV10": -0.44, "optB88-vdW": -0.37, "RPBE": -0.48, "range": "0.11 eV, 26% of their mean size (0.07 eV without RPBE)", "signs": "agree"}, "rates": {"about": "By transition-state theory, at kT/h over the highest in free energy of the top and the two sides, with no tunnelling, diffusion or count of equivalent paths. Where two fragments meet, a constant is per site, and is to be multiplied by both coverages. The adsorbate's atoms vibrate harmonically on a rigid slab, with imaginary modes and those under 50 cm⁻¹ raised to that, which understates the entropy of what is loosely bound.", "°C": [200, 300, 400], "forward": {"rev-vdW-DF2_zero_point_change_to_the_top_eV": -0.11, "rev-vdW-DF2_prefactor_over_the_top_at_300_°C_per_s": "1.3e+13", "log10_rate_constant_per_s": {"rev-vdW-DF2": [8.3, 9.2, 9.8], "r²SCAN+rVV10": [8.1, 9.0, 9.7], "optB88-vdW": [8.1, 9.1, 9.7], "RPBE": [8.8, 9.6, 10.2], "range": [0.7, 0.6, 0.5], "range_without_RPBE": [0.2, 0.2, 0.1]}}, "backward": {"rev-vdW-DF2_zero_point_change_to_the_top_eV": -0.01, "rev-vdW-DF2_prefactor_over_the_top_at_300_°C_per_s": "1.0e+13", "log10_rate_constant_per_s": {"rev-vdW-DF2": [3.1, 4.9, 6.1], "r²SCAN+rVV10": [2.3, 4.2, 5.5], "optB88-vdW": [3.1, 4.9, 6.1], "RPBE": [2.6, 4.4, 5.7], "range": [0.8, 0.7, 0.6], "range_without_RPBE": [0.8, 0.7, 0.6]}}}, "in_rev-vdW-DF2": {"apart": {"acac*": "C to 1 Ir (×2); O to 1 Ir (×2)", "CH3C(O)CC(CH3)O*": "O to 1 Ir (×2); C to 1 Ir", "H*": "H to 2 Ir"}, "along_the_path": {"before": {"eV_against_the_top_on_the_structures_mesh": -0.14, "parting_C7–H8_Å": 1.16, "bonded": "O to 1 Ir (×2); C to 1 Ir; H to 1 Ir"}, "top": {"eV_against_the_top_on_the_structures_mesh": 0.0, "parting_C7–H8_Å": 1.49, "bonded": "O to 1 Ir (×2); C to 1 Ir; H to 1 Ir"}, "after": {"eV_against_the_top_on_the_structures_mesh": -0.26, "parting_C7–H8_Å": 2.29, "bonded": "O to 1 Ir (×2); C to 1 Ir; H to 1 Ir"}}, "at_the_top": {"bonds_to_the_slab_Å": {"O6–Ir(s)": [2.03], "C7–Ir(s)": [2.08], "H8–Ir(s)": [1.67], "O14–Ir(s)": [2.03]}, "own_bonds_Å": {"C1–C5": 1.5, "C5–O6": 1.29, "C5–C7": 1.43, "C7–C9": 1.43, "C9–C10": 1.5, "C9–O14": 1.29}, "bader_charge_e": -0.49, "bader_charges_e": {"C1": 0.02, "C5": 0.73, "O6": -1.04, "C7": -0.16, "C9": 0.73, "C10": 0.03, "O14": -1.05}, "work_function_eV": {"clean": 5.53, "with_it": 4.38}, "d_band_centre_of_the_bonded_atoms_when_clean_eV": -1.9, "largest_move_of_a_slab_atom_Å": 0.07, "wavenumbers_cm-1": "725i 26 39 102 118 145 148 249 256 274 307 335 375 489 529 607 615 640 647 831 943 989 995 1005 1009 1279 1296 1332 1346 1356 1370 1408 1412 1440 1447 1898 2958 2960 3017 3021 3055 3057", "structure_Å": "C1 0.00 0.00 3.54; H2 0.12 -0.56 4.47; H3 0.96 0.50 3.32; H4 -0.77 0.77 3.67; C5 -0.41 -0.89 2.39; O6 -1.56 -0.55 1.89; C7 0.34 -1.98 1.86; H8 -0.59 -3.12 1.62; C9 1.56 -2.50 2.40; C10 2.33 -1.94 3.56; H11 3.23 -2.55 3.69; H12 2.64 -0.90 3.35; H13 1.75 -1.94 4.49; O14 2.11 -3.56 1.89; Ir(s) -2.35 -0.96 0.06; Ir(s) -0.27 -2.73 0.03; Ir(s) 1.87 -4.41 0.06"}}, "run_times": ["a search for a fragment's poses with the learned potential PET-MAD (86 atoms): 823 s on 16 vCPUs (AMD EPYC).", "a search for a step's saddles with the learned potential PET-MAD (86 atoms): 1,214 s on 16 vCPUs (Intel Xeon).", "rev-vdW-DF2 search for a saddle and its ends in our DFT code, with the learned potential PET-MAD choosing the steps, 2 runs (86 atoms): 420 to 736 s each on 16 vCPUs (AMD EPYC).", "rev-vdW-DF2 relaxation of a slab in our DFT code (72 atoms): 37 s on 16 vCPUs (AMD EPYC).", "rev-vdW-DF2 single point on a slab in our DFT code, with a search for lower electronic states, 3 runs (72 to 86 atoms): 43 to 937 s each on 16 vCPUs (AMD EPYC, Intel Xeon).", "r²SCAN+rVV10 single point on a slab in our DFT code, with a search for lower electronic states, 2 runs (72 to 86 atoms): 240 to 302 s each on 16 vCPUs (AMD EPYC).", "optB88-vdW single point on a slab in our DFT code, with a search for lower electronic states, 2 runs (72 to 86 atoms): 69 to 76 s each on 16 vCPUs (AMD EPYC).", "RPBE single point on a slab in our DFT code, with a search for lower electronic states, 2 runs (72 to 86 atoms): 53 to 95 s each on 16 vCPUs (AMD EPYC, Intel Xeon).", "searches for saddles and their ends with a learned potential, and not DFT (86 atoms): 24 s on one shared H100.", "rev-vdW-DF2 force constants of an adsorbate by finite differences in our DFT code, 3 runs (86 atoms): 420 to 919 s each on 16 vCPUs (AMD EPYC, Intel Xeon)."]}